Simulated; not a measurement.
{"formula": "Cs2Ba2NpO6", "space_group": "C2/m", "property": "band gap", "method": {"name": "HSE06, without phonons or spin–orbit coupling", "program": "dft", "known_error": "We have no test on such magnets, and in our tests on four magnetic dioxides of actinides HSE06 missed the measured gap by 0.3 eV on average."}, "notes": ["Spin–orbit coupling, which is left out, splits a partly filled f shell, and may change this gap markedly.", "Coordinates of k are in the reciprocal axes of the conventional cell.", "The remaining notes are on the crystal's structure and ground state.", "A partly filled 5f shell has several states in r²SCAN, and a calculation can end in one that is up to 0.1 eV per atom above the lowest, with another gap and another ranking of the magnetic orders.", "The ground state's moments on neptunium are the spins alone, without the orbital moments that spin–orbit coupling brings. The real moments on neptunium, and their order, may be quite different, or they may vanish.", "r²SCAN puts the filled 5f levels of neptunium too high and the empty ones too low, so the real gap may be much wider than r²SCAN's, as it was by 1.5 to 2 eV in our tests of three dioxides.", "r²SCAN can choose the wrong magnetic order, or give one to a crystal that really has none."], "caution": "The crystal's structure or ground state is in some doubt; see the notes after the results.", "structure": {"cell": {"a": 6.689, "b": 11.174, "c": 7.173, "beta": 106.1}, "sites": [["Cs", "4g", 0, 0.1684, 0], ["Ba", "4h", 0, 0.3377, 0.5], ["Np", "2c", 0, 0, 0.5], ["O", "4i", 0.2029, 0, 0.3262], ["O", "8j", 0.1808, 0.1373, 0.66]], "relaxed_in": "r²SCAN", "starting_structure": "a calculated one from the Alexandria database"}, "values": {"band_gap_eV": 4.19, "gap_type": "direct", "valence_top_at": "zone-boundary point k = (0, 1, 0)", "conduction_bottom_at": "zone-boundary point k = (0, 1, 0)", "least_direct_gap_eV": 4.19, "band_gap_with_spin_orbit_eV": null}, "ground_state": {"method": "r²SCAN", "program": "dft", "energy_above_hull_meV_per_atom": 28, "band_gap_eV": 2.24, "band_gap_with_spin_orbit_eV": 1.9, "magnetic_order": "ferromagnetic", "kind_of_order_is_decided_in_this_method": false}, "notes_on_the_results": {"notes": ["Both edges belong to the majority spin.", "HSE06 with spin–orbit coupling isn't set up here for magnets. The change that the coupling makes in r²SCAN would leave a gap of 3.85 eV, but what it does to this partly filled shell there needn't hold in HSE06.", "The remaining notes are on the crystal's structure and ground state.", "The magnetic order is undecided, since the lowest states are too close to rank with confidence."]}, "run_times": {"this_property": ["HSE06 single point with band energies, 2 runs (11 atoms, 24 k-points, bands at 3 k-points, spin-polarised): 2.4 to 4.0 min each on 16 vCPUs (Intel Xeon).", "PBEsol+U single point, 2 runs (11 atoms, 12 k-points, spin-polarised): 12 to 20 s each on 4 vCPUs (Intel Xeon).", "PBEsol+U search for the lowest filling of the orbitals (11 atoms, 12 k-points, spin-polarised, light settings): 64 s on 4 vCPUs (Intel Xeon).", "Together these used 1.8 vCPU-hours."]}}